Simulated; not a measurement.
{"formula": "LiYb4AuO8", "space_group": "Cmmm", "property": "refractive index and optical absorption", "method": {"name": "r²SCAN by independent particles, moved to HSE06's gap, without excitons, local fields, phonons or spin–orbit coupling", "program": "dft", "known_error": "We have no test on compounds of ytterbium, and in our tests on 54 other crystals with direct gaps over 1.2 eV, it missed the refractive index measured below the gap by 3% on average."}, "notes": ["Spin–orbit coupling, which is left out, splits a partly filled f shell, and may change the gap and this spectrum markedly.", "The onsets share the error of HSE06's gap. We have no test on such magnets, and in our tests on 44 magnetic insulators of 3d metals HSE06 missed the measured gap by 0.7 eV on average.", "The remaining notes are on the crystal's structure and ground state.", "r²SCAN binds trivalent Yb too weakly, by about 0.6 eV for each Yb atom beyond its usual error, and divalent YbCl₂ by 0.4, in our tests against measurement. It also puts Yb's filled 4f levels too high, which narrows the gap of a compound of divalent Yb or closes it.", "Beside the open 4f shell of trivalent Ce, Eu or Yb, the gap in r²SCAN usually opens at the 4f levels, and was 4 to 8 times too narrow in our tests on five oxides.", "r²SCAN can choose the wrong magnetic order, or give one to a crystal that really has none."], "caution": "Some of these results are doubtful; see the notes after them.", "structure": {"cell": {"a": 5.447, "b": 11.378, "c": 5.446}, "sites": [["Li", "2a", 0, 0, 0], ["Yb", "4i", 0, 0.3485, 0], ["Yb", "4j", 0, 0.1517, 0.5], ["Au", "2c", 0.5, 0, 0.5], ["O", "8m", 0.25, 0.25, 0.2498], ["O", "8o", 0.2452, 0, 0.2452]], "relaxed_in": "r²SCAN", "starting_structure": "a guess, made by putting other elements into another crystal's structure, and relaxing or resizing it with learned potentials"}, "values": {"refractive_index_at_long_wavelengths": 2.03, "electronic_permittivity": 4.14, "refractive_index_at_589_nm": 2.08, "refractive_index_at_589_nm_by_polarisation": {"along a": 2.12, "along b": 1.98, "along c": 2.12}, "birefringence_at_long_wavelengths": 0.134, "birefringence_at_589_nm": 0.142, "abbe_number": 32, "onset_of_direct_absorption_at_1_per_μm_eV": 3.88, "onset_above_band_gap_eV": 0.04, "onset_of_direct_absorption_at_10_per_μm_eV": 3.96, "direct_absorption_at_589_nm_per_μm": 0, "efficiency_of_an_ideal_solar_cell_0.5_μm_thick_by_direct_absorption_percent": 0.1}, "ground_state": {"method": "r²SCAN", "program": "dft", "energy_above_hull_meV_per_atom": 72, "magnetic_order": "antiferromagnetic"}, "notes_on_the_results": {"notes": ["The shift to HSE06's gap, of 3.27 eV, is probably set by d or f levels. It would then be false for the other transitions, and this spectrum far from the real one.", "Every transition is moved up by 3.27 eV, which makes the least direct gap 3.84 eV, as in HSE06. That is also its band gap.", "The transition across r²SCAN's least direct gap is forbidden or nearly so: its Kane energy 2|p|²/m is under 0.01 eV. No transition at that point up to 3.0 eV higher has a mean Kane energy of 1 eV.", "The polarisations' onsets lie close together: their spread, from where one reaches 1 per μm to where all do, is 0.01 eV.", "Up to 11 eV, the mean ε₂, smoothed by 0.1 eV, has peaks of 1.7 at 4.7 eV, 1.2 at 5.6 eV, 2.0 at 8.0 eV and 4.2 at 8.9 eV.", "The shift exceeds the gap that it corrects, so the strength of the absorption near the edge is uncertain. Where that absorption is strong, the index is uncertain too, even at long wavelengths. In a magnet one shift for all transitions is crude, and those within an ion's own shell, which colour many such crystals, are missing. If p, d or f levels of Au form a band edge, spin–orbit coupling mixes them, which can brighten a weak or forbidden transition, though not one that parity forbids. r²SCAN misplaces the f levels of Yb, so the transitions from or to them are unreliable.", "The remaining notes are on the crystal's structure and ground state.", "The ground state's band edges weren't searched for again with spin–orbit coupling, so its gap with that may be too wide."]}, "run_times": {"this_property": ["HSE06 single point with band energies (28 atoms, 24 k-points, bands at 6 k-points, spin-polarised): 16 min on 16 vCPUs (Intel Xeon).", "r²SCAN single point with independent-particle optics, 2 runs (28 atoms, 128 k-points, spin-polarised): 89 s (1 k-point for the optics, 75 empty bands) and 35 min (117 empty bands, k·p interpolation between the k-points) on 16 vCPUs (Intel Xeon).", "Together these used 14 vCPU-hours."]}}